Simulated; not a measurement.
{"material": "amorphous Zn₅₁Al₂₈In₂₁ oxide", "family": "amorphous oxide semiconductors", "design": {"base": "Zn", "second": "In", "second_percent": 21, "third": "Al", "third_percent": 28, "fourth": null, "fourth_percent": 0}, "nominal_atomic_percent": {"Al": 12.47, "In": 9.35, "O": 55.46, "Zn": 22.72}, "method": "One cell of this glass, which learned potentials quenched from the melt and DFT then relaxed. One cell's values scatter about the glass's. Springs kept the hot anions from pairing. So fast a quench leaves more disorder than a real glass has, and the composition may really crystallise or unmix. VASP then calculated the cells in r²SCAN+rVV10 at one k-point, without spin. A cell counts as relaxed if no force is over 0.15 eV/Å. A learned potential proposes how the ions follow a strain or a field, and directions in which it slides are pinned. That can leave one cell's modulus a fifth too high. The moduli are Voigt's averages, an upper bound. Neighbours are counted within 1.32 times the cation's usual distance to its three nearest anions, and their means are over the cations. The mean bond length averages each kind of bond's median. The formation energy is from the elements' crystals and molecules, whose runs had their own cutoff and k-meshes, with no correction. The electrons' responses are plain r²SCAN's. The spectrum is of independent electrons on a finer mesh, with the empty bands raised by HSE06's shift. Tauc's line is fitted where α is 30,000 to 200,000 per cm, and no gap is given where it ends well below the cells' lowest transitions. The index is at 633 nm, from ε∞ in a finite field, with that spectrum's dispersion.", "check_against_measurements": {"summary": "Against measurements on dense films and bulk glasses of oxides and oxynitrides, this method's mean error, and its root-mean-square error in a change, were: density 1% low and 5% (45 cases); Young's modulus 18% low and 21% (29 cases); index 1% high and 3% (34 cases); dielectric constant κ 3% low and 37% (76 cases); Tauc gap 13% low and 23% (31 cases, and 1 with no value). Over amorphous materials of all sorts, they were 1% high and 2% for 50 bond lengths, and 1% high and 13% for 53 coordination numbers. No formation energy or thermal conductivity was compared.", "properties": {"density": {"bar": "met", "least_change_taken_as_resolved": "12%"}, "Young's modulus": {"bar": "missed, with an error in a change of 21% (23% among films), against a bar of 11% and 64% for predicting no change", "least_change_taken_as_resolved": "26%"}, "refractive index": {"bar": "missed, with an error in a change of 4.1% among films, against a bar of 3.5% and 19% for predicting no change", "least_change_taken_as_resolved": "7%"}, "dielectric constant κ": {"bar": "missed, with an error in a change of 37% (45% among films), against a bar of 15% and 90% for predicting no change", "least_change_taken_as_resolved": "57%"}, "mean bond length": {"bar": "missed, with an error in a change of 2.7% among films, against a bar of 2% and 22% for predicting no change", "least_change_taken_as_resolved": "4%"}, "mean coordination number": {"bar": "missed, with an error in a change of 13% (15% among films), against a bar of 10% and 69% for predicting no change", "least_change_taken_as_resolved": "17%"}}}, "atoms_in_the_cell": {"Al": 13, "In": 9, "O": 56, "Zn": 23}, "density_g_per_cm3": 5.273, "youngs_modulus_gpa": 106.321, "mean_coordination": 4.622, "mean_bond_length_angstrom": 1.989, "formation_energy_ev_per_atom": -2.125, "bulk_modulus_gpa": 104.95, "shear_modulus_gpa": 39.936, "failures": [], "structure_from_the_learned_potential": {"cubic_cell_side_angstrom": 10.625, "positions_angstrom": {"Al": [[3.038, 5.212, 6.884], [10.424, 5.296, 6.652], [1.024, 4.016, 4.735], [8.997, 0.64, 0.122], [6.919, 7.231, 3.821], [2.088, 1.53, 3.355], [4.299, 10.203, 0.53], [9.221, 2.477, 5.906], [4.679, 7.517, 9.59], [6.334, 4.977, 8.957], [5.917, 4.564, 2.854], [1.753, 6.988, 0.361], [9.95, 0.356, 3.245]], "In": [[2.023, 8.841, 2.762], [0.327, 3.841, 1.46], [7.845, 10.227, 5.273], [9.391, 6.586, 9.482], [5.058, 7.654, 6.125], [6.257, 4.466, 5.906], [8.997, 3.146, 8.878], [6.751, 9.602, 9.334], [4.065, 10.347, 7.635]], "O": [[0.597, 7.566, 9.437], [2.0, 9.788, 7.53], [0.737, 8.247, 1.264], [9.234, 6.47, 0.886], [2.583, 10.414, 0.039], [9.23, 1.453, 4.493], [5.2, 8.42, 8.138], [7.044, 8.253, 5.506], [6.536, 5.86, 7.429], [3.188, 6.954, 6.856], [7.354, 0.005, 7.439], [9.694, 9.644, 6.101], [6.185, 8.628, 3.039], [9.919, 4.074, 5.36], [8.24, 8.16, 8.651], [3.825, 1.385, 3.683], [9.202, 9.395, 3.333], [4.196, 4.193, 6.064], [10.567, 2.909, 10.268], [8.679, 6.851, 3.78], [3.977, 2.885, 0.131], [7.732, 3.049, 6.725], [10.187, 10.599, 9.513], [1.072, 0.113, 3.359], [5.022, 0.262, 9.417], [5.275, 8.645, 0.181], [5.461, 0.751, 1.262], [5.689, 6.227, 4.713], [1.757, 2.479, 4.815], [1.286, 8.013, 4.489], [6.474, 3.345, 1.62], [10.26, 4.872, 8.322], [1.463, 5.005, 6.125], [2.926, 4.586, 8.503], [9.057, 3.897, 2.258], [7.079, 3.951, 4.096], [6.462, 6.12, 2.243], [2.99, 7.524, 9.825], [4.613, 1.582, 6.88], [9.333, 1.126, 1.783], [7.871, 1.69, 9.854], [7.962, 9.842, 0.425], [2.147, 1.995, 8.741], [1.042, 4.858, 3.241], [7.92, 4.88, 9.709], [9.67, 6.788, 6.431], [4.235, 4.149, 2.996], [5.825, 3.304, 8.738], [3.046, 6.99, 1.843], [10.083, 2.017, 7.349], [6.745, 0.594, 3.797], [5.176, 5.871, 9.92], [3.84, 9.595, 2.268], [4.094, 9.48, 5.562], [1.688, 5.192, 0.368], [1.783, 2.359, 1.856]], "Zn": [[6.514, 1.733, 7.632], [3.93, 2.746, 8.453], [9.405, 7.936, 2.052], [2.808, 5.311, 2.681], [1.234, 3.828, 9.104], [7.891, 7.275, 6.949], [7.812, 2.306, 2.837], [3.594, 4.749, 10.411], [4.893, 10.315, 3.824], [0.931, 9.483, 10.323], [8.885, 4.983, 3.805], [2.302, 1.71, 0.076], [2.01, 7.821, 8.162], [6.956, 10.158, 2.06], [3.789, 2.44, 5.325], [9.263, 9.785, 7.924], [4.917, 7.672, 1.908], [4.488, 2.379, 2.037], [7.867, 5.086, 1.117], [2.128, 9.046, 5.746], [0.829, 0.831, 8.015], [9.987, 8.066, 4.908], [6.035, 2.2, 10.563]]}}, "structure_relaxed_by_dft": {"cubic_cell_side_angstrom": 10.602, "positions_angstrom": {"Al": [[3.031, 5.209, 6.867], [10.409, 5.29, 6.647], [1.016, 4.003, 4.729], [8.993, 0.634, 0.117], [6.898, 7.231, 3.822], [2.084, 1.51, 3.358], [4.297, 10.187, 0.53], [9.205, 2.475, 5.888], [4.666, 7.507, 9.569], [6.322, 4.971, 8.934], [5.892, 4.566, 2.835], [1.741, 6.965, 0.363], [9.935, 0.351, 3.233]], "In": [[2.029, 8.8, 2.762], [0.317, 3.812, 1.457], [7.834, 10.214, 5.262], [9.361, 6.564, 9.471], [5.04, 7.66, 6.113], [6.237, 4.456, 5.889], [8.975, 3.132, 8.851], [6.744, 9.59, 9.318], [4.03, 10.336, 7.635]], "O": [[0.586, 7.54, 9.425], [1.974, 9.764, 7.514], [0.729, 8.222, 1.267], [9.211, 6.428, 0.899], [2.586, 10.385, 0.017], [9.228, 1.453, 4.478], [5.177, 8.415, 8.121], [7.027, 8.251, 5.497], [6.518, 5.855, 7.409], [3.174, 6.951, 6.835], [7.344, 10.596, 7.418], [9.691, 9.636, 6.083], [6.164, 8.637, 3.051], [9.89, 4.077, 5.354], [8.218, 8.139, 8.647], [3.818, 1.378, 3.679], [9.159, 9.38, 3.319], [4.183, 4.181, 6.053], [10.548, 2.886, 10.24], [8.651, 6.841, 3.786], [3.965, 2.877, 0.123], [7.714, 3.047, 6.701], [10.173, 10.577, 9.483], [1.076, 0.087, 3.368], [5.019, 0.275, 9.401], [5.272, 8.632, 0.179], [5.463, 0.756, 1.267], [5.665, 6.226, 4.711], [1.738, 2.46, 4.814], [1.277, 7.963, 4.478], [6.471, 3.385, 1.578], [10.244, 4.854, 8.312], [1.462, 4.991, 6.114], [2.93, 4.595, 8.49], [9.037, 3.86, 2.271], [7.045, 3.944, 4.075], [6.435, 6.134, 2.244], [2.98, 7.507, 9.81], [4.611, 1.573, 6.863], [9.343, 1.122, 1.769], [7.856, 1.674, 9.83], [7.966, 9.807, 0.427], [2.156, 1.992, 8.695], [1.019, 4.839, 3.232], [7.91, 4.867, 9.674], [9.661, 6.787, 6.442], [4.219, 4.132, 2.986], [5.821, 3.302, 8.714], [3.042, 6.975, 1.841], [10.06, 2.009, 7.329], [6.743, 0.627, 3.792], [5.177, 5.865, 9.907], [3.821, 9.586, 2.252], [4.066, 9.475, 5.549], [1.681, 5.171, 0.386], [1.779, 2.335, 1.856]], "Zn": [[6.499, 1.723, 7.602], [3.931, 2.751, 8.428], [9.378, 7.915, 2.041], [2.787, 5.288, 2.666], [1.239, 3.818, 9.078], [7.871, 7.267, 6.934], [7.782, 2.3, 2.852], [3.594, 4.745, 10.402], [4.893, 10.285, 3.807], [0.932, 9.454, 10.292], [8.867, 4.976, 3.793], [2.287, 1.704, 0.06], [1.987, 7.788, 8.142], [6.966, 10.146, 2.06], [3.778, 2.426, 5.317], [9.259, 9.743, 7.909], [4.922, 7.643, 1.902], [4.458, 2.367, 2.028], [7.839, 5.033, 1.106], [2.097, 9.034, 5.726], [0.834, 0.827, 7.972], [9.957, 8.046, 4.897], [6.023, 2.197, 10.53]]}}, "run_times": ["melt and quench on the learned potential PET-MAD-S 1.6 (with VASP's single points, to correct its pressure), 6 runs (99 to 101 atoms): 1,786 to 5,780 s each on 16 vCPUs (AMD EPYC, Intel Xeon).", "r²SCAN+rVV10 relaxation in VASP, 6 runs (99 to 101 atoms): 1,146 to 4,669 s each on 16 vCPUs (AMD EPYC, Intel Xeon).", "r²SCAN response to a field in VASP, 4 runs (101 atoms): 1,700 to 3,935 s each on 16 vCPUs (AMD EPYC).", "r²SCAN+rVV10 force constants in VASP, 4 runs (101 atoms): 1,255 to 2,066 s each on 16 vCPUs (AMD EPYC, Intel Xeon).", "r²SCAN+rVV10 elastic constants in VASP, 6 runs (99 to 101 atoms): 2,060 to 4,015 s each on 16 vCPUs (AMD EPYC, Intel Xeon).", "HSE06 levels in VASP, 4 runs (101 atoms): 211 to 446 s each on 16 vCPUs (AMD EPYC, Intel Xeon).", "r²SCAN optical spectrum in VASP, 4 runs (101 atoms): 1,158 to 1,804 s each on 16 vCPUs (AMD EPYC)."]}